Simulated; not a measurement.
{"formula": "In2Se5", "space_group": "Cc", "property": "Seebeck coefficient against doping and temperature", "of": {"carriers": "electrons"}, "method": {"name": "Boltzmann equation at a constant relaxation time, on HSE06's bands with spin–orbit coupling, as our own script fitted them to its levels and r²SCAN's", "program": "The DFT code and BoltzTraP2 26.3.1", "known_error": "In our only tests with gaps over 1 eV in r²SCAN, on three oxides and TiCoSb, whose gaps reach 2.2 eV, it fell short of all 14 measured coefficients, typically by a third. Our checks add no k-points between the lines that a note describes, so a value can occasionally be off by several times what they show, above all where many bands cross near an edge, as in a supercell."}, "notes": ["Each mass is that of one parabolic band with as many electrons and the same conductivity or Seebeck coefficient.", "The values without an axis are for grains of all orientations side by side. In so low a symmetry the axes are the conductivity's principal ones, which are found anew at each doping and temperature.", "While one sign of carrier conducts, the coefficient depends on how the relaxation time changes with energy, and not on its length. The second set of values has scattering in proportion to the density of states, which in doped crystals missed measurements by more, nearly always falling short, and sometimes had the wrong sign.", "Doping only moves the Fermi level in the static crystal's bands, which is crude at 10²¹ per cm³. Phonon drag and polarons are left out, and whether the crystal can be so doped or so heated isn't calculated.", "The remaining notes are on the crystal's structure and ground state.", "The gap in r²SCAN+rVV10 is typically 20 to 30% too narrow, by our tests."], "caution": "Some of these results are doubtful; see the notes after them.", "structure": {"cell": {"a": 4.091, "b": 15.516, "c": 12.247, "beta": 93.76}, "sites": [["In", "4a", 0, -0.0025, 0], ["In", "4a", 0.0418, 0.3797, 0.1914], ["Se", "4a", 0.0438, 0.0156, 0.7234], ["Se", "4a", 0.0786, 0.311, 0.6002], ["Se", "4a", 0.405, 0.3442, 0.4496], ["Se", "4a", 0.4629, 0.2765, 0.7476], ["Se", "4a", 0.4907, 0.1058, 0.4704]], "relaxed_in": "r²SCAN+rVV10", "starting_structure": "a guess, made by putting other elements into another crystal's structure, and relaxing or resizing it with learned potentials"}, "values": {"net_doping_per_cm3": [1e+18, 1e+19, 1e+20, 1e+21], "seebeck_coefficient_microvolt_per_K": {"300 K": [-352, -168, -54, -37], "600 K": [-451, -259, -108, -61], "900 K": [-522, -327, -162, -83]}, "seebeck_coefficient_with_scattering_by_density_of_states_microvolt_per_K": {"300 K": [-299, -120, -13, 5], "600 K": [-385, -193, -39, 18], "900 K": [-440, -245, -72, 20]}, "seebeck_coefficient_by_axis_microvolt_per_K": {"best conducting": {"300 K": [-356, -173, -56, -64], "600 K": [-455, -262, -104, -99], "900 K": [-517, -321, -147, -125]}, "second": {"300 K": [-345, -161, -55, -17], "600 K": [-442, -251, -111, -30], "900 K": [-518, -324, -162, -46]}, "third": {"300 K": [-351, -167, -49, -25], "600 K": [-453, -261, -116, -49], "900 K": [-540, -347, -196, -72]}}, "conductivity_over_relaxation_time_1e18_per_ohm_m_s": {"300 K": [0.086, 0.83, 6.4, 31], "600 K": [0.075, 0.73, 5.9, 30], "900 K": [0.063, 0.61, 5.2, 28]}, "conductivity_over_relaxation_time_by_axis_1e18_per_ohm_m_s": {"best conducting": {"300 K": [0.13, 1.3, 11, 35], "600 K": [0.12, 1.2, 9.7, 34], "900 K": [0.099, 0.97, 8.2, 32]}, "second": {"300 K": [0.075, 0.71, 4.9, 34], "600 K": [0.061, 0.59, 4.6, 33], "900 K": [0.05, 0.49, 4.1, 31]}, "third": {"300 K": [0.051, 0.49, 3.6, 23], "600 K": [0.045, 0.43, 3.4, 22], "900 K": [0.039, 0.38, 3.3, 21]}}, "undoped_seebeck_coefficient_microvolt_per_K": {"900 K": -772}, "undoped_seebeck_coefficient_with_scattering_by_density_of_states_microvolt_per_K": {"900 K": -1031}, "undoped_seebeck_coefficient_by_axis_microvolt_per_K": {"best conducting": {"900 K": -979}, "second": {"900 K": -446}, "third": {"900 K": -750}}, "undoped_conductivity_over_relaxation_time_1e18_per_ohm_m_s": {"900 K": 5.8e-05}, "undoped_conductivity_over_relaxation_time_by_axis_1e18_per_ohm_m_s": {"best conducting": {"900 K": 8.3e-05}, "second": {"900 K": 5e-05}, "third": {"900 K": 4e-05}}, "undoped_carriers_of_each_sign_per_cm3": {"900 K": 780000000000000.0}, "fermi_level_above_the_conduction_band_bottom_eV": {"300 K": [-0.04, 0.04, 0.2, 0.5], "600 K": [-0.14, -0.01, 0.17, 0.49], "900 K": [-0.27, -0.09, 0.13, 0.46]}, "conductivity_mass_in_electron_masses": {"300 K": [0.33, 0.34, 0.44, 0.92], "600 K": [0.38, 0.39, 0.48, 0.95], "900 K": [0.45, 0.46, 0.54, 1.0]}, "seebeck_mass_in_electron_masses": {"300 K": [0.33, 0.34, 0.4, 1.2], "600 K": [0.36, 0.37, 0.43, 1.0], "900 K": [0.42, 0.42, 0.49, 0.96]}, "highest_power_factor_over_relaxation_time_1e10_W_per_m_K2_s": {"300 K": 4.2, "600 K": 11, "900 K": 19}, "doping_at_that_power_factor_per_cm3": {"300 K": 1e+21, "600 K": 1e+21, "900 K": 1e+21}, "seebeck_coefficient_at_that_power_factor_microvolt_per_K": {"300 K": -37, "600 K": -61, "900 K": -84}, "with_a_coefficient_of_at_least_100_microvolt_per_K": {"highest_power_factor_over_relaxation_time_1e10_W_per_m_K2_s": {"300 K": 2.4, "600 K": 6.9, "900 K": 17}, "doping_at_that_power_factor_per_cm3": {"300 K": 2e+19, "600 K": 7e+19, "900 K": 5e+20}, "seebeck_coefficient_at_that_power_factor_microvolt_per_K": {"300 K": -135, "600 K": -123, "900 K": -100}}, "gap_of_these_bands_eV": 1.88}, "ground_state": {"method": "r²SCAN+rVV10", "program": "dft", "energy_above_hull_meV_per_atom": 19, "magnetic_order": "none"}, "notes_on_the_results": {"notes": ["The bands are r²SCAN's, corrected by a fit to HSE06's own levels at 36 k-points. Near the edges the fit misses a point that is left out of it by about 4 meV, on average.", "The bands have a gap of 1.88 eV, against a gap of 1.43 eV in r²SCAN with spin–orbit coupling.", "The sums count the calculated bands' states within 1.2 eV of the band edges, with BoltzTraP2's limit on the Fermi function's argument (fd._FD_XMAX) set to 60. For the second set, our script finds the mean squared velocity at each energy in bins of 0.005 meV, on up to eight randomly shifted k-meshes.", "BoltzTraP2 interpolated the bands from 865 k-points that symmetry leaves distinct, and misses further points near the edges by about 1 meV. The crystal's lattice planes lie up to 12.2 Å apart, so each k-point near a band edge was put on a line of 16 across the zone, at right angles to those planes. As a check, the sums were repeated with lines of half as many, and with a Fourier series that is smoother from one line to the next, each time with other random shifts. That changes the given tables of Seebeck coefficients and conductivities by 2% or less, with a coefficient's size taken as at least 86 μV/K and at most 500.", "The undoped values hang on the gap, and the coefficient above all on the assumption that electrons and holes have the same relaxation time. At 900 K they hold only for a perfect crystal, since a real one's defects can outnumber so few carriers. At 300 and 600 K so few carriers cross the gap that they aren't given.", "The highest power factor is sought among the dopings of 10¹⁷ to 10²¹ per cm³ that give the coefficient the carriers' own sign, and leave the Fermi level within 0.5 eV of the gap. At 300 and 600 K it is still rising at one of those limits. At 300, 600 and 900 K its coefficient is under 100 μV/K in size, so the carriers' own conduction of heat would leave a poor thermoelectric.", "The remaining notes are on the crystal's structure and ground state.", "An estimate puts this formula's other structure higher. It rests on a stored DFT result in the DFT code's r²SCAN, shifted by a fit to the scale of the DFT code's r²SCAN+rVV10. Only the shift depends on a structure that a learned potential relaxed."]}, "run_times": {"this_property": ["r²SCAN single point (14 atoms, 24 k-points): 18 s on 4 vCPUs (AMD EPYC).", "r²SCAN single point (14 atoms, 108 k-points): 15 s on 16 vCPUs (AMD EPYC).", "r²SCAN single point with band energies (14 atoms, 24 k-points, bands at 66 k-points): 22 s on 16 vCPUs (AMD EPYC).", "r²SCAN single point with band energies, 2 runs (14 atoms, 24 k-points): 28 s (bands at 16 k-points) and 28 s (bands at 15 k-points) on 4 vCPUs (AMD EPYC).", "r²SCAN+SOC single point with band energies, 6 runs (14 atoms, 24 k-points): from 22 s (bands at 7 k-points) to 67 s (bands at 61 k-points) on 16 vCPUs (AMD EPYC), summing to 4.5 min.", "Gaussian-process model of a hybrid's correction to the bands, 3 runs: 1 to 2 s each on 4 vCPUs (AMD EPYC), summing to 5 s.", "HSE06+SOC single point with band energies, 4 runs (14 atoms, 12 k-points, light settings): from 2.6 min (bands at 6 k-points) to 3.4 min (bands at 9 k-points) on 32 vCPUs (AMD EPYC), summing to 12 min.", "r²SCAN+SOC single point with band energies, 10 runs (14 atoms, 24 k-points): from 1.8 min to 5.7 min (both of those: bands at 70 k-points) on 16 vCPUs (Intel Xeon), summing to 31 min.", "BoltzTraP2, band interpolation and Boltzmann transport, 3 runs (14 atoms, 28 bands): from 39 s (435 irreducible k-points) to 57 s (865 irreducible k-points) on 4 vCPUs (Intel Xeon), summing to 2.5 min.", "Together these used 16 vCPU-hours."]}}